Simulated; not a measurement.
{"formula": "Pb2MgWO6", "space_group": "Fm-3m", "property": "surface energy and band edges", "of": {"face": "(1 1 0)", "termination": "2 O, with Pb2MgWO2 at 1.36 Å beneath it as cut"}, "method": {"name": "r²SCAN on a slab, with HSE06 for the band edges that are marked so", "program": "dft", "known_error": "In our tests on ten faces, ionisation energies were on average 0.4 eV off in HSE06 and 0.8 in r²SCAN, and up to 1.1 and 1.7 too low (MgO), and seven faces' affinities 0.3 and 0.4 eV off on average, and up to 0.9 and 1.2; the surface energy is untested."}, "notes": ["The cut parts a slightly buckled plane of atoms, and a face that ends in the whole plane can have very different values.", "The cut breaks 26.7 Pb–O (2.82 Å) and 8.9 Mg–O (2.07 Å) bonds per nm², for the two new faces together.", "The slab is bare and stoichiometric. A learned potential (PET-OMat) chose its cut and starting positions, from which r²SCAN relaxed it, with its middle held. A reconstruction may have been missed.", "The remaining notes are on the crystal's structure and ground state.", "A real form can lie above another if it is made at high pressure or temperature. DFT can also misrank two forms, as r²SCAN puts rutile above anatase, and hcp Co above bcc.", "The gap in r²SCAN is typically 20 to 30% too narrow, by our tests."], "caution": "Some of these results are doubtful; see the notes after them.", "structure": {"cell": {"a": 7.971}, "sites": [["Pb", "8c", 0.25, 0.25, 0.25], ["Mg", "4a", 0, 0, 0], ["W", "4b", 0.5, 0.5, 0.5], ["O", "24e", 0.2591, 0, 0]], "relaxed_in": "r²SCAN", "starting_structure": "a calculated one from the Materials Project", "slab": {"atoms": 60, "thickness_A": 16.9, "surface_cell": {"a": 5.64, "b": 7.97, "gamma": 90.0}}}, "values": {"surface_energy_J_per_m2": 0.78, "ionisation_energy_eV": 6.62, "electron_affinity_eV": 3.81, "ionisation_energy_hse06_eV": 7.06, "electron_affinity_hse06_eV": 3.54, "gap_at_face_eV": 2.81, "tensile_surface_stress_averaged_over_directions_N_per_m": 0.4, "outer_atoms_move_out_from_slab_middle_A": {"O": 0.01}}, "ground_state": {"method": "r²SCAN", "program": "dft", "energy_above_hull_meV_per_atom": 16, "magnetic_order": "none"}, "notes_on_the_results": {"notes": ["Relaxed in a learned potential, the crystal itself gains a little by distorting, which may have lowered this surface energy by up to 0.07 J/m².", "The values leave out spin–orbit coupling, which takes the crystal's gap from 2.81 to 2.72 eV, and can move both band edges.", "The remaining notes are on the crystal's structure and ground state.", "The crystal lies 16 meV per atom above another structure of this formula, a measured one (COD 1001662) in space group Pnma."]}, "run_times": {"this_property": ["The learned potential PET-OMat, first guess at the structure, which DFT may not use (10 atoms): 9 s on 4 vCPUs (AMD EPYC).", "The learned potential PET-OMat, screening and relaxations of candidate slabs, 3 runs (at most 128 atoms): from 93 s (1 face) to 7.5 min (8 faces) on 16 vCPUs (AMD EPYC), summing to 11 min.", "r²SCAN relaxation in a fixed cell (60 atoms, 6 k-points, cell with vacuum, 10 steps): 98 s on 16 vCPUs (Intel Xeon).", "r²SCAN relaxation in a fixed cell, 2 runs (9 k-points, cell with vacuum): 31 s (30 atoms, 5 steps) and 36 s (40 atoms, 7 steps) on 4 vCPUs.", "r²SCAN single point, 6 runs: from 5 s (10 atoms, 112 k-points) to 79 s (60 atoms, 9 k-points, cell with vacuum) on 4 vCPUs, summing to 2.9 min.", "r²SCAN relaxation in a fixed cell, 5 runs (cell with vacuum): from 10 s (50 atoms, 9 k-points, 7 steps) to 1.9 min (90 atoms, 6 k-points, 11 steps) on 16 vCPUs, summing to 5.5 min.", "r²SCAN single point, 6 runs (cell with vacuum): from 20 s (50 atoms, 16 k-points) to 57 s (90 atoms, 9 k-points) on 16 vCPUs (Intel Xeon), summing to 3.5 min.", "r²SCAN single point, 2 runs (cell with vacuum): 18 s (30 atoms, 9 k-points) and 47 s (40 atoms, 6 k-points) on 4 vCPUs (Intel Xeon).", "r²SCAN single point with band energies, 4 runs (cell with vacuum): from 24 s (60 atoms, 12 k-points, bands at 22 k-points) to 92 s (90 atoms, 9 k-points, bands at 17 k-points) on 16 vCPUs, summing to 4.0 min.", "r²SCAN single point with band energies (10 atoms, 4×4×4 k-mesh, bands at 1 k-point): 5 s on 4 vCPUs (Intel Xeon).", "HSE06 single point (10 atoms, 4×4×4 k-mesh): 8 s on 16 vCPUs (Intel Xeon).", "HSE06 single point, 3 runs (cell with vacuum): from 36 s (30 atoms, 9 k-points) to 2.3 min (60 atoms, 4 k-points) on 16 vCPUs (Intel Xeon), summing to 4.4 min.", "Together these used 8.4 vCPU-hours.", "These runs were for 4 cuts of its faces together."]}}